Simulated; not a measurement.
{"formula": "NiCoRhO4", "space_group": "P4_122", "property": "phonon spectrum", "method": {"name": "harmonic phonons by finite displacements in r²SCAN+U", "program": "The DFT code for the forces and phonopy 4.13 for the interpolation, with our own scripts for the force constants and sums", "known_error": "In our tests on crystals that r²SCAN makes magnetic metals, the highest optical frequency at Γ, without any longitudinal shift, was typically 4% from the measured one and at worst 19% (12 crystals), but it gave a stable ferromagnet (hcp Co) a large imaginary mode in two programs."}, "notes": ["The force constants are from frozen waves at 6 distinct wavevectors, on a superlattice that is at least 11 Å across.", "The electrons are smeared by 0.15 eV, which weakens any anomaly that comes from the Fermi surface.", "The sums over the modes are given whether or not the crystal survives to each temperature, and leave out anharmonicity, thermal expansion, the electrons' part and the spins' part.", "The forces are those of its calculated ferrimagnetic order at 0 K.", "The k-points can move a metal's low modes far: in our tests a denser mesh raised one by half in one metal, and made a large imaginary one real in another.", "An instability that the Fermi surface causes between the calculated wavevectors could be missed, as could a weak one to a uniform strain.", "The Debye temperature is that of a Debye spectrum with the same mean frequency, and can lie far from the usual one, which rests on the sound waves.", "The dispersion's lines are in the reciprocal axes of the conventional cell, and run from Γ up to the wave that doubles the primitive cell. A point with * is interpolated, which is least sure for the lowest branches, and can make a real mode imaginary.", "The remaining notes are on the crystal's structure and ground state.", "r²SCAN+U can choose the wrong magnetic order, or give one to a crystal that really has none."], "caution": "Some of these results are doubtful; see the notes after them.", "structure": {"cell": {"a": 5.929, "c": 8.461}, "sites": [["Ni", "4a", 0, 0.2441, 0], ["Co", "4c", 0.2502, 0.2502, 0.375], ["Rh", "4b", 0.5, 0.2436, 0], ["O", "8d", 0.015, 0.2554, 0.7603], ["O", "8d", 0.2549, 0.4802, 0.9887]], "relaxed_in": "r²SCAN+U (U = 2.4 eV on Ni and 2.3 eV on Co)", "starting_structure": "a calculated one from the Open Quantum Materials Database"}, "values": {"has_imaginary_modes": false, "highest_frequency_cm-1": 602, "optical_frequencies_at_gamma_cm-1": [116, 120, 123, 129, 167, 169, 169, 172, 172, 175, 175, 183, 183, 184, 186, 186, 187, 210, 210, 211, 219, 220, 220, 243, 249, 259, 263, 278, 280, 280, 291, 294, 294, 299, 299, 316, 354, 358, 363, 363, 393, 400, 404, 406, 406, 408, 418, 418, 422, 425, 426, 426, 440, 467, 467, 470, 471, 478, 478, 482, 484, 503, 514, 514, 516, 534, 539, 540, 545, 545, 566, 567, 568, 568, 568, 577, 577, 583, 589, 589, 598], "frequencies_at_zone_boundary_cm-1": {"Z": [64, 64, 66, 66, 119, 119, 154, 154, 156, 156, 166, 166, 174, 174, 176, 176, 187, 187, 193, 193, 196, 196, 200, 200, 235, 235, 257, 257, 272, 272, 273, 273, 276, 276, 296, 296, 314, 314, 330, 330, 354, 354, 373, 373, 401, 401, 406, 406, 407, 407, 422, 422, 426, 426, 437, 437, 462, 462, 475, 475, 480, 480, 481, 481, 505, 505, 516, 516, 538, 538, 543, 543, 560, 560, 564, 564, 569, 569, 581, 581, 581, 581, 595, 595], "X": [78, 83, 91, 94, 127, 137, 141, 148, 160, 163, 164, 166, 172, 174, 174, 178, 183, 187, 193, 193, 195, 196, 228, 229, 231, 233, 254, 263, 264, 264, 268, 271, 274, 278, 297, 309, 320, 324, 339, 340, 340, 352, 362, 379, 380, 396, 402, 411, 413, 415, 420, 424, 429, 432, 434, 438, 460, 466, 468, 470, 474, 474, 477, 493, 506, 510, 512, 514, 539, 543, 546, 547, 548, 556, 557, 560, 567, 571, 576, 581, 586, 588, 595, 602], "R": [85, 85, 89, 89, 123, 123, 124, 124, 158, 158, 170, 170, 174, 174, 180, 180, 203, 203, 206, 206, 215, 215, 216, 216, 227, 227, 239, 239, 247, 247, 278, 278, 282, 282, 304, 304, 322, 322, 342, 342, 352, 352, 364, 364, 384, 384, 408, 408, 411, 411, 423, 423, 426, 426, 438, 438, 463, 463, 467, 467, 478, 478, 486, 486, 505, 505, 518, 518, 543, 543, 546, 546, 554, 554, 558, 558, 567, 567, 574, 574, 591, 591, 599, 599], "M": [110, 112, 112, 115, 124, 128, 128, 141, 169, 169, 170, 172, 175, 176, 177, 177, 208, 208, 208, 210, 211, 214, 217, 217, 225, 227, 227, 228, 245, 263, 263, 272, 273, 291, 291, 298, 336, 340, 345, 345, 358, 363, 364, 364, 382, 382, 392, 402, 407, 411, 417, 417, 430, 430, 438, 442, 458, 468, 468, 469, 478, 478, 478, 504, 506, 514, 515, 515, 540, 540, 543, 549, 558, 566, 567, 567, 570, 570, 571, 572, 583, 585, 585, 593], "A": [120, 120, 122, 122, 134, 134, 134, 134, 148, 148, 151, 151, 177, 177, 180, 180, 193, 193, 201, 201, 229, 229, 230, 230, 236, 236, 240, 240, 245, 245, 250, 250, 292, 292, 296, 296, 338, 338, 348, 348, 360, 360, 360, 360, 382, 382, 386, 386, 411, 411, 424, 424, 435, 435, 436, 436, 460, 460, 469, 469, 478, 478, 484, 484, 515, 515, 516, 516, 543, 543, 549, 549, 555, 555, 557, 557, 574, 574, 579, 579, 584, 584, 588, 588]}, "dispersion_cm-1": {"(ζ, 0, 0)": {"ζ = 0": [0, 0, 0, 116, 119, 123, 129, 167, 169, 169, 172, 172, 175, 175, 183, 183, 184, 186, 186, 187, 210, 210, 211, 219, 220, 220, 243, 249, 259, 263, 278, 280, 280, 291, 294, 294, 299, 299, 316, 354, 358, 363, 363, 393, 400, 404, 406, 406, 408, 418, 418, 422, 425, 427, 427, 440, 467, 467, 470, 471, 478, 478, 482, 484, 503, 514, 514, 516, 534, 539, 540, 545, 545, 566, 567, 568, 568, 568, 577, 577, 583, 589, 589, 598], "ζ = 1/4*": [39, 46, 87, 115, 120, 129, 136, 145, 153, 163, 166, 170, 174, 180, 182, 182, 182, 186, 188, 194, 198, 204, 221, 225, 236, 237, 244, 248, 250, 263, 275, 280, 284, 287, 291, 300, 305, 312, 321, 349, 350, 356, 372, 381, 395, 400, 403, 408, 413, 414, 415, 423, 428, 430, 432, 439, 463, 467, 468, 471, 475, 477, 480, 485, 506, 512, 513, 515, 538, 538, 542, 547, 549, 556, 563, 565, 567, 572, 574, 584, 585, 588, 590, 599], "ζ = 1/2": [78, 83, 91, 94, 127, 137, 141, 148, 160, 163, 164, 166, 172, 174, 174, 178, 183, 187, 193, 193, 195, 196, 228, 229, 231, 233, 254, 263, 264, 264, 268, 271, 274, 278, 297, 309, 320, 324, 339, 340, 340, 352, 362, 379, 380, 396, 402, 411, 413, 415, 420, 424, 429, 432, 434, 438, 460, 466, 468, 470, 474, 474, 477, 493, 506, 510, 512, 514, 539, 543, 546, 547, 548, 556, 557, 560, 567, 571, 576, 581, 586, 588, 595, 602]}, "(ζ, ζ, 0)": {"ζ = 0": [0, 0, 0, 116, 119, 123, 129, 167, 169, 169, 172, 172, 175, 175, 183, 183, 184, 186, 186, 187, 210, 210, 211, 219, 220, 220, 243, 249, 259, 263, 278, 280, 280, 291, 294, 294, 299, 299, 316, 354, 358, 363, 363, 393, 400, 404, 406, 406, 408, 418, 418, 422, 425, 427, 427, 440, 467, 467, 470, 471, 478, 478, 482, 484, 503, 514, 514, 516, 534, 539, 540, 545, 545, 566, 567, 568, 568, 568, 577, 577, 583, 589, 589, 598], "ζ = 1/4*": [64, 66, 116, 125, 127, 130, 133, 144, 149, 155, 159, 164, 173, 176, 180, 182, 185, 191, 195, 197, 199, 201, 233, 236, 237, 239, 241, 242, 243, 258, 275, 278, 280, 287, 289, 311, 317, 319, 319, 341, 351, 363, 367, 373, 393, 398, 400, 406, 409, 412, 417, 420, 429, 433, 435, 439, 460, 468, 468, 470, 472, 475, 481, 493, 506, 512, 513, 515, 537, 541, 543, 549, 554, 556, 557, 567, 567, 571, 577, 583, 584, 587, 590, 599], "ζ = 1/2": [110, 112, 112, 115, 124, 128, 128, 141, 169, 169, 170, 172, 175, 176, 177, 177, 208, 208, 208, 210, 211, 214, 217, 217, 225, 227, 227, 228, 245, 263, 263, 272, 273, 291, 291, 298, 336, 340, 345, 345, 358, 363, 364, 364, 382, 382, 392, 402, 407, 411, 417, 417, 430, 430, 438, 442, 458, 468, 468, 469, 478, 478, 478, 504, 506, 514, 515, 515, 540, 540, 543, 549, 558, 566, 567, 567, 570, 570, 571, 572, 583, 585, 585, 593]}, "(0, 0, ζ)": {"ζ = 0": [0, 0, 0, 116, 119, 123, 129, 167, 169, 169, 172, 172, 175, 175, 183, 183, 184, 186, 186, 187, 210, 210, 211, 219, 220, 220, 243, 249, 259, 263, 278, 280, 280, 291, 294, 294, 299, 299, 316, 354, 358, 363, 363, 393, 400, 404, 406, 406, 408, 418, 418, 422, 425, 427, 427, 440, 467, 467, 470, 471, 478, 478, 482, 484, 503, 514, 514, 516, 534, 539, 540, 545, 545, 566, 567, 568, 568, 568, 577, 577, 583, 589, 589, 598], "ζ = 1/4*": [32, 33, 60, 93, 97, 140, 144, 164, 165, 167, 169, 170, 170, 172, 180, 180, 181, 188, 188, 189, 195, 197, 206, 212, 224, 242, 247, 253, 263, 266, 272, 282, 283, 284, 288, 302, 304, 307, 316, 348, 356, 357, 367, 384, 403, 403, 403, 407, 407, 412, 422, 422, 422, 427, 436, 438, 460, 468, 473, 474, 475, 479, 482, 483, 503, 510, 514, 517, 537, 537, 542, 546, 547, 564, 567, 567, 569, 571, 574, 580, 582, 586, 591, 597], "ζ = 1/2": [64, 64, 66, 66, 119, 119, 154, 154, 156, 156, 166, 166, 174, 174, 176, 176, 187, 187, 193, 193, 196, 196, 200, 200, 235, 235, 257, 257, 272, 272, 273, 273, 276, 276, 296, 296, 314, 314, 330, 330, 354, 354, 373, 373, 401, 401, 406, 406, 407, 407, 422, 422, 426, 426, 437, 437, 462, 462, 475, 475, 480, 480, 481, 481, 505, 505, 516, 516, 538, 538, 543, 543, 560, 560, 564, 564, 569, 569, 581, 581, 581, 581, 595, 595]}}, "density_of_states": {"bin_width_cm-1": 40, "percent_of_modes": [0, 1, 3, 6, 13, 7, 8, 5, 5, 5, 11, 8, 7, 8, 11, 0]}, "mean_frequency_cm-1": 353, "mean_frequency_by_element_cm-1": {"Ni": 239, "Co": 212, "Rh": 257, "O": 441}, "debye_temperature_of_the_mean_frequency_K": 678, "widest_gap_cm-1": 16, "branch_groups": [{"branches": 56, "range_cm-1": [0, 442], "kinetic_energy_percent": {"O": 40, "Ni": 21, "Co": 20, "Rh": 18}}, {"branches": 12, "range_cm-1": [457, 518], "kinetic_energy_percent": {"O": 88, "Rh": 10}}, {"branches": 16, "range_cm-1": [534, 602], "kinetic_energy_percent": {"O": 93}}], "zero_point_energy_meV_per_atom": 65.7, "vibrational_free_energy_meV_per_atom": {"50 K": 66, "100 K": 65, "200 K": 57, "298 K": 42, "600 K": -39, "1000 K": -204}, "vibrational_entropy_J_per_K_mol_atoms": {"50 K": 0.7, "100 K": 3.5, "200 K": 11.0, "298 K": 17.9, "600 K": 33.0, "1000 K": 45.2}, "isochoric_heat_capacity_J_per_K_mol_atoms": {"50 K": 1.9, "100 K": 6.8, "200 K": 15.0, "298 K": 19.3, "600 K": 23.3, "1000 K": 24.3}, "isochoric_specific_heat_at_298_K_J_per_g_K": 0.474, "mean_on_site_force_constant_N_per_m": {"Ni": 226, "Co": 187, "Rh": 520, "O": 198}, "rms_displacement_along_one_axis_at_298_K_Å": {"Ni": 0.066, "Co": 0.071, "Rh": 0.056, "O": 0.075}, "rms_displacement_along_one_axis_at_0_K_Å": {"Ni": 0.038, "Co": 0.04, "Rh": 0.03, "O": 0.053}, "rms_displacement_by_axis_at_298_K_Å": {"Ni": {"c": 0.066, "perpendicular to c": 0.065}, "Co": {"c": 0.07, "perpendicular to c": 0.071}, "Rh": {"c": 0.055, "perpendicular to c": 0.057}, "O": {"c": 0.074, "perpendicular to c": 0.075}}}, "ground_state": {"method": "r²SCAN+U", "program": "dft", "energy_above_hull_meV_per_atom": 25, "magnetic_order": "ferrimagnetic", "kind_of_order_is_decided_in_this_method": false}, "notes_on_the_results": {"notes": ["The zone's boundary is listed only where a wave doubles the cell. The softest mode there has 36% of its kinetic energy on Rh, 22% on O, 21% on Co and 21% on Ni, and moves the atoms mostly perpendicular to c.", "It's calculated as a metal, without LO–TO splitting, so if the real crystal has a gap, the top of each band of modes may be too low.", "The remaining notes are on the crystal's structure and ground state.", "The magnetic order is undecided, since the lowest states are too close to rank with confidence.", "The ground state's Fermi level lies about 0.4 eV below a gap of about 1.6 eV, with 4 holes between them for every 28 atoms.", "The crystal comes out as a metal with its U, which suits insulators: a U favours moments, and an order of charges or orbitals that would open a gap can be missed.", "The ground state leaves out spin–orbit coupling, which is strong on Rh, and can change or remove the moments, and with them the order and any gap."]}, "run_times": {"this_property": ["r²SCAN+U single point, 101 runs (spin-polarised): from 56 s (28 atoms, 256 k-points) to 17 min (56 atoms, 128 k-points) on 16 vCPUs, summing to 11 h.", "phonopy, phonon spectrum and thermal properties from given force constants (28 atoms): 2 s on 4 vCPUs (Intel Xeon).", "phonopy, phonon density of states from given force constants (28 atoms): 1 s on 4 vCPUs (Intel Xeon).", "phonopy, phonon dispersion from given force constants (28 atoms): 2 s on 4 vCPUs (Intel Xeon).", "Together these used 174 vCPU-hours."]}}